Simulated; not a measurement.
{"material": "amorphous In₅₃Sn₃₂Al₁₅ oxide", "family": "amorphous oxide semiconductors", "design": {"base": "In", "second": "Sn", "second_percent": 32, "third": "Al", "third_percent": 15, "fourth": null, "fourth_percent": 0}, "nominal_atomic_percent": {"Al": 5.64, "In": 19.92, "O": 62.41, "Sn": 12.03}, "method": "One cell of this glass, which learned potentials quenched from the melt and DFT then relaxed. One cell's values scatter about the glass's. Springs kept the hot anions from pairing. So fast a quench leaves more disorder than a real glass has, and the composition may really crystallise or unmix. VASP then calculated the cells in r²SCAN+rVV10 at one k-point, without spin. A cell counts as relaxed if no force is over 0.15 eV/Å. A learned potential proposes how the ions follow a strain or a field, and directions in which it slides are pinned. That can leave one cell's modulus a fifth too high. The moduli are Voigt's averages, an upper bound. Neighbours are counted within 1.32 times the cation's usual distance to its three nearest anions, and their means are over the cations. The mean bond length averages each kind of bond's median. The formation energy is from the elements' crystals and molecules, whose runs had their own cutoff and k-meshes, with no correction. The electrons' responses are plain r²SCAN's. ε∞ is from our DFT code, by perturbation theory on a 3×3×3 mesh, with the cells as VASP had relaxed them. The ions' part of κ is VASP's, with Born charges from a finite field at one k-point. The spectrum is VASP's, of independent electrons on a 3×3×3 mesh, with the empty bands raised by HSE06's shift. Tauc's line is fitted where α is 30,000 to 200,000 per cm, and no gap is given where it ends well below the cells' lowest transitions. The index is at 633 nm, from our DFT code's ε∞, with that spectrum's dispersion.", "check_against_measurements": {"summary": "Against measurements on dense films and bulk glasses of oxides and oxynitrides, this method's mean error, and its root-mean-square error in a change, were: density 1% low and 5% (45 cases); Young's modulus 18% low and 21% (29 cases); index 1% high and 3% (34 cases); dielectric constant κ 3% low and 37% (76 cases); Tauc gap 13% low and 23% (31 cases, and 1 with no value). Over amorphous materials of all sorts, they were 1% high and 2% for 50 bond lengths, and 1% high and 13% for 53 coordination numbers. No formation energy or thermal conductivity was compared. Those cases had ε∞ from VASP's finite field at one k-point, so the index and κ with our DFT code's ε∞ haven't been compared with measurements.", "properties": {"density": {"bar": "met", "least_change_taken_as_resolved": "12%"}, "Young's modulus": {"bar": "missed, with an error in a change of 21% (23% among films), against a bar of 11% and 64% for predicting no change", "least_change_taken_as_resolved": "26%"}, "refractive index": {"bar": "missed, with an error in a change of 4.1% among films, against a bar of 3.5% and 19% for predicting no change", "least_change_taken_as_resolved": "7%"}, "dielectric constant κ": {"bar": "missed, with an error in a change of 37% (45% among films), against a bar of 15% and 90% for predicting no change", "least_change_taken_as_resolved": "57%"}, "mean bond length": {"bar": "missed, with an error in a change of 2.7% among films, against a bar of 2% and 22% for predicting no change", "least_change_taken_as_resolved": "4%"}, "mean coordination number": {"bar": "missed, with an error in a change of 13% (15% among films), against a bar of 10% and 69% for predicting no change", "least_change_taken_as_resolved": "17%"}}}, "atoms_in_the_cell": {"Al": 6, "In": 20, "O": 63, "Sn": 12}, "density_g_per_cm3": 6.37, "youngs_modulus_gpa": 121.019, "mean_coordination": 5.447, "mean_bond_length_angstrom": 2.076, "formation_energy_ev_per_atom": -1.98, "static_dielectric_constant": 14.67, "refractive_index": 2.106, "bulk_modulus_gpa": 117.509, "shear_modulus_gpa": 45.552, "electronic_dielectric_constant": 4.212, "hse06_gap_between_levels_at_gamma_ev": 2.281, "failures": [], "structure_from_the_learned_potential": {"cubic_cell_side_angstrom": 10.861, "positions_angstrom": {"Al": [[0.839, 5.337, 6.927], [9.962, 10.477, 0.747], [4.566, 7.435, 4.128], [6.254, 1.415, 2.312], [10.527, 4.542, 9.904], [2.184, 5.386, 0.073]], "In": [[0.43, 8.782, 2.721], [5.94, 5.151, 2.266], [4.605, 10.688, 4.712], [8.991, 0.301, 4.131], [2.361, 2.971, 8.716], [3.511, 8.03, 0.807], [7.029, 4.722, 9.229], [10.593, 10.785, 8.917], [6.545, 8.249, 9.633], [7.08, 10.235, 7.107], [7.071, 0.874, 10.037], [9.878, 8.481, 6.462], [3.883, 10.326, 8.363], [5.811, 2.342, 7.271], [3.769, 6.662, 8.584], [8.837, 7.218, 0.663], [1.995, 8.434, 6.001], [6.885, 6.594, 6.385], [3.336, 2.819, 3.521], [0.293, 7.712, 9.396]], "O": [[0.901, 5.304, 5.101], [4.747, 9.622, 1.763], [8.952, 0.034, 10.242], [5.573, 5.558, 7.827], [7.101, 10.859, 3.086], [4.992, 6.579, 5.57], [5.556, 8.905, 4.353], [2.085, 2.545, 5.326], [6.873, 8.264, 7.552], [8.343, 5.409, 1.808], [2.663, 5.666, 7.073], [2.299, 1.316, 2.318], [4.897, 1.436, 3.548], [10.688, 1.364, 4.935], [10.426, 8.727, 0.529], [10.784, 1.649, 7.826], [7.04, 5.541, 4.203], [1.355, 3.763, 2.916], [5.27, 7.092, 2.511], [5.846, 2.602, 9.369], [4.828, 7.292, 10.251], [9.988, 2.499, 1.894], [7.344, 8.812, 0.623], [9.328, 4.199, 4.055], [2.805, 7.501, 4.18], [4.278, 3.868, 1.896], [7.743, 6.564, 9.789], [2.784, 2.087, 10.661], [8.319, 7.913, 2.853], [8.986, 3.685, 10.038], [3.926, 3.262, 7.393], [3.47, 8.486, 7.491], [7.638, 3.891, 7.265], [5.056, 1.263, 0.888], [2.669, 10.396, 5.246], [10.413, 3.903, 6.482], [8.58, 9.969, 5.758], [0.82, 4.452, 8.561], [0.495, 7.069, 7.29], [5.271, 0.356, 6.646], [0.929, 4.092, 0.224], [10.008, 10.46, 2.493], [2.191, 9.326, 1.815], [3.482, 4.58, 9.988], [2.127, 6.92, 9.988], [8.833, 6.794, 5.675], [2.516, 1.005, 7.933], [0.503, 0.588, 0.109], [3.539, 4.814, 4.217], [2.586, 6.185, 1.587], [10.323, 6.16, 10.422], [6.417, 4.255, 0.378], [5.605, 3.433, 5.459], [6.946, 3.103, 2.828], [7.52, 1.644, 0.99], [0.014, 6.642, 2.845], [8.148, 1.93, 5.397], [3.189, 9.862, 10.261], [0.287, 8.696, 4.789], [5.943, 10.259, 9.1], [0.721, 9.991, 7.124], [7.733, 1.233, 7.966], [9.676, 8.892, 8.557]], "Sn": [[0.261, 3.363, 4.624], [8.381, 3.436, 1.175], [6.553, 8.953, 2.469], [3.305, 0.099, 1.044], [9.13, 2.513, 7.154], [1.405, 0.807, 6.206], [4.197, 4.799, 6.135], [4.614, 3.126, 0.08], [7.443, 3.639, 4.699], [0.969, 2.306, 1.172], [9.034, 6.226, 3.718], [1.87, 5.812, 3.424]]}}, "structure_relaxed_by_dft": {"cubic_cell_side_angstrom": 10.843, "positions_angstrom": {"Al": [[0.822, 5.33, 6.912], [9.968, 10.458, 0.754], [4.557, 7.427, 4.117], [6.239, 1.416, 2.306], [10.501, 4.535, 9.881], [2.159, 5.388, 0.07]], "In": [[0.446, 8.757, 2.733], [5.914, 5.139, 2.269], [4.584, 10.66, 4.694], [8.986, 0.302, 4.119], [2.337, 2.963, 8.693], [3.51, 8.013, 0.806], [7.012, 4.715, 9.21], [10.584, 10.77, 8.907], [6.547, 8.23, 9.605], [7.067, 10.215, 7.086], [7.066, 0.865, 10.018], [9.84, 8.454, 6.469], [3.872, 10.303, 8.342], [5.78, 2.333, 7.255], [3.758, 6.636, 8.581], [8.837, 7.206, 0.659], [1.983, 8.398, 5.999], [6.876, 6.561, 6.372], [3.33, 2.811, 3.521], [0.294, 7.72, 9.383]], "O": [[0.895, 5.299, 5.088], [4.755, 9.611, 1.755], [8.963, 0.079, 10.245], [5.555, 5.54, 7.815], [7.101, 0.003, 3.07], [4.98, 6.569, 5.559], [5.559, 8.887, 4.346], [2.081, 2.549, 5.331], [6.89, 8.238, 7.521], [8.345, 5.401, 1.803], [2.642, 5.666, 7.054], [2.293, 1.307, 2.326], [4.891, 1.433, 3.545], [10.682, 1.352, 4.921], [10.424, 8.712, 0.523], [10.773, 1.654, 7.813], [7.026, 5.537, 4.197], [1.345, 3.749, 2.906], [5.26, 7.085, 2.499], [5.836, 2.598, 9.349], [4.834, 7.274, 10.237], [9.97, 2.485, 1.892], [7.352, 8.809, 0.611], [9.312, 4.183, 4.041], [2.794, 7.495, 4.163], [4.257, 3.86, 1.892], [7.745, 6.546, 9.766], [2.773, 2.088, 10.643], [8.308, 7.898, 2.856], [8.967, 3.669, 10.006], [3.906, 3.26, 7.385], [3.461, 8.458, 7.487], [7.629, 3.916, 7.233], [5.04, 1.266, 0.888], [2.654, 10.363, 5.247], [10.389, 3.908, 6.471], [8.578, 9.965, 5.751], [0.808, 4.447, 8.542], [0.47, 7.052, 7.296], [5.253, 0.35, 6.625], [0.919, 4.077, 0.219], [10.013, 10.44, 2.498], [2.19, 9.314, 1.814], [3.456, 4.584, 9.968], [2.121, 6.925, 9.977], [8.828, 6.762, 5.672], [2.518, 1.001, 7.915], [0.53, 0.586, 0.109], [3.538, 4.81, 4.201], [2.573, 6.176, 1.582], [10.324, 6.152, 10.406], [6.403, 4.263, 0.377], [5.589, 3.427, 5.447], [6.932, 3.098, 2.832], [7.491, 1.663, 0.98], [0.013, 6.624, 2.83], [8.15, 1.929, 5.394], [3.186, 9.843, 10.238], [0.27, 8.661, 4.794], [5.937, 10.239, 9.076], [0.727, 9.962, 7.134], [7.724, 1.236, 7.949], [9.629, 8.89, 8.56]], "Sn": [[0.257, 3.353, 4.618], [8.37, 3.437, 1.176], [6.555, 8.939, 2.456], [3.296, 0.096, 1.039], [9.111, 2.523, 7.159], [1.4, 0.8, 6.199], [4.179, 4.794, 6.124], [4.599, 3.128, 0.071], [7.43, 3.634, 4.7], [0.972, 2.3, 1.177], [9.032, 6.213, 3.716], [1.864, 5.798, 3.413]]}}, "run_times": ["r²SCAN response to a field in our DFT code, 4 runs (96 to 101 atoms): 24 to 33 s each on one H100."]}